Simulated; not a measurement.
{"material": "Mo₀.₇₅W₀.₂₅Te₂ on HfS₂", "family": "stacked monolayers of transition-metal dichalcogenides", "design": {"first": "HfS2", "second": "Mo0.75W0.25Te2"}, "what": "The band offsets of one monolayer on another. The barrier for an electron is the second sheet's conduction edge less the first's, and for a hole the first's valence edge less the second's. Where a sheet's two faces are of different elements, the one named last faces the other sheet. A polar sheet's free structure may be given either way up. No sheet's stability was tested. Structures are Cartesian, in Å.", "method": "Each free sheet is relaxed in r²SCAN+rVV10 within its structure type, after a rough relaxation in PBEsol. Its band edges against the vacuum are HSE06's, with r²SCAN's shift by spin–orbit coupling. A slightly strained common cell, relaxed in r²SCAN+rVV10, adds the dipole that joining makes. It stands for a twisted or incommensurate stack, on which the spacing and binding depend. The sheets' mixing of states and screening of each other are left out, as are excitons, and an alloy is one ordered cell. All is in VASP, without spin polarisation.", "check_against_measurements": {"summary": "Five measured barriers for electrons, all between dichalcogenides of Mo, W or Pt, were missed by 0.07 eV on average, and the difference between two that share a sheet by 0.13 eV, against 0.29 for predicting no change. Three are differences of excitons' energies that neglect their binding, so are probably too small (Baranowski 2017, Catanzaro 2023, Zhao 2024), one is converted from a valence offset (Li 2021, with Goryca 2019's gaps), and the only one from tunnelling spectra was missed by 0.26 eV (Zhang 2025). No polar sheet, no sheet of Zr, Hf or Pd, and no gap or binding energy was checked.", "properties": {"barrier for electrons": {"bar": "missed, with only five measured junctions and four independent changes, where it asks for six of each (their error in a change was 0.13 eV, against 0.29 for predicting none)", "least_change_taken_as_resolved": "0.3 eV"}}, "failed": {"barrier for holes": "an error in a change of 1.12 eV, against a bar of 0.35 and 1.07 for predicting no change, mostly through three doubtful measurements among nine"}}, "warnings": ["The telluride alloy is in its prismatic form. Grown crystals with over about 8% of W are distorted semimetals instead (Rhodes et al., arXiv:1610.02480)."], "caution": "Some of these results are doubtful; see the notes after them.", "first": {"name": "HfS2", "formula": "HfS2", "structure_type": "octahedra, like CdI₂", "edges_against_the_facing_vacuum_eV": {"r2SCAN": {"valence": -6.692, "conduction": -5.065}, "HSE06": {"valence": -6.999, "conduction": -4.911}, "HSE06_with_spin_orbit_shift": {"valence": -6.925, "conduction": -4.918}}, "edges_in_this_cell's_zone": ["Γ", "M"], "gap_eV": 2.007, "least_direct_gap_eV": 2.883, "vacuum_rise_from_far_to_facing_side_eV": 0.0, "before_relaxing": {"symbols": ["S", "Hf", "S"], "cell": [[3.6465, 0.0, 0.0], [-1.82325, 3.157962, 0.0], [0.0, 0.0, 16.877623]], "positions": [[-0.0, 2.105308, 7.0], [0.0, 0.0, 8.438812], [1.82325, 1.052654, 9.877623]]}, "relaxed": {"symbols": ["S", "Hf", "S"], "cell": [[3.628752, 0.0, 0.0], [-1.814376, 3.142591, 0.0], [0.0, 0.0, 16.875097]], "positions": [[-0.0, 2.095061, 7.0], [-0.0, 0.0, 8.437548], [1.814376, 1.04753, 9.875097]]}}, "second": {"name": "Mo0.75W0.25Te2", "formula": "Mo3WTe8", "structure_type": "trigonal prisms, with the metals ordered in a 2×2 cell", "edges_against_the_facing_vacuum_eV": {"r2SCAN": {"valence": -4.986, "conduction": -3.826}, "HSE06": {"valence": -5.167, "conduction": -3.675}, "HSE06_with_spin_orbit_shift": {"valence": -5.002, "conduction": -3.675}}, "edges_in_this_cell's_zone": ["K", "K"], "gap_eV": 1.328, "least_direct_gap_eV": 1.328, "vacuum_rise_from_far_to_facing_side_eV": 0.0, "before_relaxing": {"symbols": ["Te", "Mo", "Te", "Te", "Mo", "Te", "Te", "Mo", "Te", "Te", "W", "Te"], "cell": [[7.1788, 0.0, 0.0], [-3.5894, 6.217023, 0.0], [0.0, 0.0, 17.58497]], "positions": [[0.0, 2.072341, 7.0], [0.0, 0.0, 8.792485], [0.0, 2.072341, 10.58497], [-1.7947, 5.180853, 7.0], [-1.7947, 3.108512, 8.792485], [-1.7947, 5.180853, 10.58497], [3.5894, 2.072341, 7.0], [3.5894, 0.0, 8.792485], [3.5894, 2.072341, 10.58497], [1.7947, 5.180853, 7.0], [1.7947, 3.108512, 8.792485], [1.7947, 5.180853, 10.58497]]}, "relaxed": {"symbols": ["Te", "Mo", "Te", "Te", "Mo", "Te", "Te", "Mo", "Te", "Te", "W", "Te"], "cell": [[7.085791, 0.0, 0.0], [-3.542896, 6.136475, 0.0], [0.0, 0.0, 17.594649]], "positions": [[-0.000804, 2.045028, 7.001864], [-3.540286, 6.134969, 8.797324], [-0.000804, 2.045028, 10.592785], [-1.771448, 5.113729, 7.0], [-1.771448, 3.071251, 8.797324], [-1.771448, 5.113729, 10.594649], [3.543699, 2.045028, 7.001864], [-0.00261, 6.134969, 8.797324], [3.543699, 2.045028, 10.592785], [1.771448, 5.114657, 7.001864], [1.771448, 3.068238, 8.797324], [1.771448, 5.114657, 10.592785]]}}, "alignment": "type II, with electrons in HfS₂ and holes in Mo₀.₇₅W₀.₂₅Te₂, 0.24 eV apart", "barriers_from_first_into_second_eV": {"electron": 1.085, "hole": -1.764}, "stack": {"principal_strains": [[-0.0029, -0.0029], [0.0029, 0.0029]], "spacing_A": 3.605, "rigid_binding_meV_per_A2": 15.71, "rise_of_second_sheet_by_the_dipole_eV": -0.158, "before_relaxing": {"symbols": ["S", "Hf", "S", "S", "Hf", "S", "S", "Hf", "S", "S", "Hf", "S", "S", "Hf", "S", "S", "Hf", "S", "S", "Hf", "S", "S", "Hf", "S", "S", "Hf", "S", "S", "Hf", "S", "S", "Hf", "S", "S", "Hf", "S", "S", "Hf", "S", "S", "Hf", "S", "S", "Hf", "S", "S", "Hf", "S", "S", "Hf", "S", "S", "Hf", "S", "S", "Hf", "S", "S", "Hf", "S", "S", "Hf", "S", "S", "Hf", "S", "S", "Hf", "S", "S", "Hf", "S", "S", "Hf", "S", "S", "Hf", "S", "S", "Hf", "S", "Te", "Mo", "Te", "Te", "Mo", "Te", "Te", "Mo", "Te", "Te", "W", "Te", "Te", "Mo", "Te", "Te", "Mo", "Te", "Te", "Mo", "Te", "Te", "W", "Te", "Te", "Mo", "Te", "Te", "Mo", "Te", "Te", "Mo", "Te", "Te", "W", "Te", "Te", "Mo", "Te", "Te", "Mo", "Te", "Te", "Mo", "Te", "Te", "W", "Te", "Te", "Mo", "Te", "Te", "Mo", "Te", "Te", "Mo", "Te", "Te", "W", "Te", "Te", "Mo", "Te", "Te", "Mo", "Te", "Te", "Mo", "Te", "Te", "W", "Te", "Te", "Mo", "Te", "Te", "Mo", "Te", "Te", "Mo", "Te", "Te", "W", "Te"], "cell": [[18.801471, 0.0, 0.0], [-9.400736, 16.282553, 0.0], [0.0, 0.0, 23.961746]], "positions": [[-4.178104, 14.473381, 7.0], [-6.267157, 14.473381, 8.437548], [-5.222631, 12.664208, 9.875097], [-4.178104, 10.855036, 7.0], [-6.267157, 10.855036, 8.437548], [-5.222631, 9.045863, 9.875097], [-1.044526, 12.664208, 7.0], [-3.133579, 12.664208, 8.437548], [-2.089053, 10.855036, 9.875097], [2.089053, 14.473381, 7.0], [-0.0, 14.473381, 8.437548], [1.044526, 12.664208, 9.875097], [-1.044526, 9.045863, 7.0], [-3.133579, 9.045863, 8.437548], [-2.089053, 7.23669, 9.875097], [2.089053, 10.855036, 7.0], [-0.0, 10.855036, 8.437548], [1.044526, 9.045863, 9.875097], [5.222631, 12.664208, 7.0], [3.133578, 12.664208, 8.437548], [4.178104, 10.855036, 9.875097], [8.35621, 14.473381, 7.0], [6.267157, 14.473381, 8.437548], [7.311683, 12.664208, 9.875097], [-1.044526, 5.427518, 7.0], [-3.133579, 5.427518, 8.437548], [-2.089053, 3.618345, 9.875097], [2.089053, 7.23669, 7.0], [-0.0, 7.23669, 8.437548], [1.044526, 5.427518, 9.875097], [5.222631, 9.045863, 7.0], [3.133578, 9.045863, 8.437548], [4.178104, 7.23669, 9.875097], [8.35621, 10.855036, 7.0], [6.267157, 10.855036, 8.437548], [7.311683, 9.045863, 9.875097], [-7.311683, 12.664208, 7.0], [9.400735, 12.664208, 8.437548], [10.445261, 10.855036, 9.875097], [2.089053, 3.618345, 7.0], [-0.0, 3.618345, 8.437548], [1.044526, 1.809173, 9.875097], [5.222631, 5.427518, 7.0], [3.133578, 5.427518, 8.437548], [4.178104, 3.618345, 9.875097], [8.35621, 7.23669, 7.0], [6.267157, 7.23669, 8.437548], [7.311683, 5.427518, 9.875097], [11.489788, 9.045863, 7.0], [9.400735, 9.045863, 8.437548], [10.445261, 7.23669, 9.875097], [2.089053, 0.0, 7.0], [0.0, 0.0, 8.437548], [-8.35621, 14.473381, 9.875097], [5.222631, 1.809173, 7.0], [3.133578, 1.809173, 8.437548], [4.178104, -0.0, 9.875097], [8.35621, 3.618345, 7.0], [6.267157, 3.618345, 8.437548], [7.311683, 1.809173, 9.875097], [11.489788, 5.427518, 7.0], [9.400735, 5.427518, 8.437548], [10.445261, 3.618345, 9.875097], [-4.178104, 7.23669, 7.0], [12.534314, 7.23669, 8.437548], [13.57884, 5.427518, 9.875097], [8.35621, 0.0, 7.0], [6.267157, 0.0, 8.437548], [-2.089053, 14.473381, 9.875097], [11.489788, 1.809173, 7.0], [9.400735, 1.809173, 8.437548], [10.445261, -0.0, 9.875097], [14.623367, 3.618345, 7.0], [12.534314, 3.618345, 8.437548], [13.57884, 1.809173, 9.875097], [14.623367, 0.0, 7.0], [12.534314, 0.0, 8.437548], [4.178104, 14.473381, 9.875097], [-1.044526, 1.809173, 7.0], [15.667893, 1.809173, 8.437548], [16.712418, -0.0, 9.875097], [12.397574, 3.271262, 16.959882], [2.994934, 14.12933, 15.164422], [12.397574, 3.271262, 13.368961], [2.324443, 16.064874, 16.961746], [13.066163, 1.330755, 15.164422], [2.324443, 16.064874, 13.367097], [9.710431, 5.598397, 16.959882], [0.312967, 16.451982, 15.164422], [9.710431, 5.598397, 13.368961], [9.038645, 2.107696, 16.959882], [10.382216, 3.659119, 15.164422], [9.038645, 2.107696, 13.368961], [7.025725, 7.923421, 16.959882], [7.023821, 2.498934, 15.164422], [7.025725, 7.923421, 13.368961], [6.35333, 4.434478, 16.961746], [7.694314, 5.982913, 15.164422], [6.35333, 4.434478, 13.367097], [4.338582, 10.250555, 16.959882], [4.341854, 4.821587, 15.164422], [4.338582, 10.250555, 13.368961], [3.666796, 6.759854, 16.959882], [5.010367, 8.311277, 15.164422], [3.666796, 6.759854, 13.368961], [5.682763, 0.945183, 16.959882], [-3.719877, 11.80325, 15.164422], [5.682763, 0.945183, 13.368961], [-4.390368, 13.738795, 16.961746], [-3.049384, 15.287229, 15.164422], [-4.390368, 13.738795, 13.367097], [2.99562, 3.272318, 16.959882], [-6.401844, 14.125903, 15.164422], [2.99562, 3.272318, 13.368961], [-7.076902, 16.06417, 16.959882], [3.667405, 1.333039, 15.164422], [-7.076902, 16.06417, 13.368961], [1.653876, 12.575579, 16.959882], [1.651972, 7.151092, 15.164422], [1.653876, 12.575579, 13.368961], [0.981481, 9.086637, 16.961746], [2.322465, 10.635071, 15.164422], [0.981481, 9.086637, 13.367097], [-1.033267, 14.902713, 16.959882], [-1.029995, 9.473745, 15.164422], [-1.033267, 14.902713, 13.368961], [-1.705053, 11.412012, 16.959882], [-0.361482, 12.963435, 15.164422], [-1.705053, 11.412012, 13.368961], [0.310914, 5.597342, 16.959882], [0.30901, 0.172855, 15.164422], [0.310914, 5.597342, 13.368961], [-0.361481, 2.108399, 16.961746], [0.979503, 3.656834, 15.164422], [-0.361481, 2.108399, 13.367097], [-2.376229, 7.924476, 16.959882], [16.428514, 2.495507, 15.164422], [-2.376229, 7.924476, 13.368961], [15.753456, 4.433775, 16.959882], [-1.704444, 5.985198, 15.164422], [15.753456, 4.433775, 13.368961], [8.368687, 14.901658, 16.959882], [8.366783, 9.477171, 15.164422], [8.368687, 14.901658, 13.368961], [7.696292, 11.412716, 16.961746], [9.037276, 12.96115, 15.164422], [7.696292, 11.412716, 13.367097], [15.08228, 0.946239, 16.959882], [5.684816, 11.799824, 15.164422], [15.08228, 0.946239, 13.368961], [5.009758, 13.738091, 16.959882], [6.353329, 15.289514, 15.164422], [5.009758, 13.738091, 13.368961], [-5.060935, 10.2495, 16.959882], [13.738632, 4.825013, 15.164422], [-5.060935, 10.2495, 13.368961], [13.068141, 6.760558, 16.961746], [14.409125, 8.308992, 15.164422], [13.068141, 6.760558, 13.367097], [11.053393, 12.576634, 16.959882], [11.056665, 7.147666, 15.164422], [11.053393, 12.576634, 13.368961], [10.381607, 9.085933, 16.959882], [11.725178, 10.637356, 15.164422], [10.381607, 9.085933, 13.368961]]}, "relaxed": {"symbols": ["S", "Hf", "S", "S", "Hf", "S", "S", "Hf", "S", "S", "Hf", "S", "S", "Hf", "S", "S", "Hf", "S", "S", "Hf", "S", "S", "Hf", "S", "S", "Hf", "S", "S", "Hf", "S", "S", "Hf", "S", "S", "Hf", "S", "S", "Hf", "S", "S", "Hf", "S", "S", "Hf", "S", "S", "Hf", "S", "S", "Hf", "S", "S", "Hf", "S", "S", "Hf", "S", "S", "Hf", "S", "S", "Hf", "S", "S", "Hf", "S", "S", "Hf", "S", "S", "Hf", "S", "S", "Hf", "S", "S", "Hf", "S", "S", "Hf", "S", "Te", "Mo", "Te", "Te", "Mo", "Te", "Te", "Mo", "Te", "Te", "W", "Te", "Te", "Mo", "Te", "Te", "Mo", "Te", "Te", "Mo", "Te", "Te", "W", "Te", "Te", "Mo", "Te", "Te", "Mo", "Te", "Te", "Mo", "Te", "Te", "W", "Te", "Te", "Mo", "Te", "Te", "Mo", "Te", "Te", "Mo", "Te", "Te", "W", "Te", "Te", "Mo", "Te", "Te", "Mo", "Te", "Te", "Mo", "Te", "Te", "W", "Te", "Te", "Mo", "Te", "Te", "Mo", "Te", "Te", "Mo", "Te", "Te", "W", "Te", "Te", "Mo", "Te", "Te", "Mo", "Te", "Te", "Mo", "Te", "Te", "W", "Te"], "cell": [[18.801471, 0.0, 0.0], [-9.400736, 16.282553, 0.0], [0.0, 0.0, 24.079085]], "positions": [[-4.179002, 14.473393, 7.001024], [-6.267254, 14.473375, 8.443228], [-5.22451, 12.661325, 9.887068], [-4.178691, 10.854038, 7.000293], [-6.267107, 10.855563, 8.442554], [-5.222613, 9.042792, 9.885198], [-1.045986, 12.663427, 7.000868], [-3.133149, 12.664165, 8.442055], [-2.090439, 10.852042, 9.88137], [2.08783, 14.474083, 7.000343], [0.000768, 14.472974, 8.441721], [1.040706, 12.664074, 9.880867], [-1.044147, 9.045322, 7.000732], [-3.133443, 9.046777, 8.441352], [-2.087381, 7.233502, 9.880961], [2.088295, 10.856337, 7.000704], [0.000451, 10.855046, 8.440922], [1.044879, 9.046223, 9.877278], [5.222935, 12.665393, 7.000926], [3.133913, 12.663812, 8.441338], [4.177035, 10.858147, 9.879902], [8.356867, 14.474665, 7.000969], [6.267811, 14.473286, 8.442695], [7.311149, 12.667744, 9.886417], [-1.044082, 5.426208, 7.000962], [15.667868, 5.428457, 8.442178], [16.715377, 3.61584, 9.885817], [2.090131, 7.236901, 7.00011], [3.5e-05, 7.237398, 8.440978], [1.04892, 5.426957, 9.881326], [5.223794, 9.047392, 7.0], [3.133177, 9.045514, 8.440689], [4.180763, 7.239487, 9.880614], [8.356354, 10.856112, 7.001049], [6.266969, 10.854517, 8.442044], [7.312324, 9.048898, 9.88515], [-7.312639, 12.664926, 7.000497], [9.400815, 12.664398, 8.443157], [10.445688, 10.855405, 9.888426], [2.089832, 3.616849, 7.000385], [-1e-05, 3.618386, 8.442229], [1.046849, 1.807818, 9.888243], [5.224176, 5.428011, 7.00039], [3.133033, 5.427378, 8.441329], [4.180681, 3.620091, 9.885792], [8.357726, 7.237054, 7.001196], [6.266554, 7.236234, 8.441805], [7.314161, 5.429875, 9.888018], [11.489771, 9.045191, 7.000562], [9.400515, 9.045813, 8.442756], [10.446075, 7.23651, 9.889531], [2.088455, -0.000314, 7.000975], [0.000143, 3.8e-05, 8.443503], [-8.356757, 14.474306, 9.890033], [5.223041, 1.808629, 7.001277], [3.133033, 1.808893, 8.442897], [4.177202, -0.000719, 9.888284], [8.35626, 3.619371, 7.001349], [6.266772, 3.618136, 8.442545], [7.311573, 1.80951, 9.888273], [11.489331, 5.426689, 7.001375], [9.400357, 5.427471, 8.442909], [10.4446, 3.618827, 9.890228], [-4.178384, 7.235381, 7.0002], [12.534178, 7.237414, 8.442371], [13.579693, 5.42565, 9.887344], [8.355161, 0.000426, 7.000304], [6.267568, -0.000389, 8.442853], [-2.091861, 14.47189, 9.884944], [11.488965, 1.809555, 7.000716], [9.401139, 1.808802, 8.442595], [10.442053, 0.000345, 9.885799], [14.623818, 3.617775, 7.001247], [12.534396, 3.618646, 8.442823], [13.577687, 1.80817, 9.888144], [14.624217, 0.000627, 7.000616], [12.534919, -0.000299, 8.44216], [4.175042, 14.475984, 9.884623], [-1.043456, 1.807904, 7.000955], [15.66844, 1.809205, 8.442824], [16.713553, 0.000597, 9.889137], [12.397651, 3.271122, 17.076265], [2.99591, 14.130113, 15.284956], [12.39748, 3.272365, 13.487922], [2.324422, 16.064898, 17.078559], [13.066122, 1.330808, 15.283785], [2.327674, 16.065158, 13.488262], [9.710394, 5.598455, 17.076266], [9.715217, 0.169881, 15.28419], [9.709822, 5.597474, 13.487962], [9.038363, 2.107519, 17.076364], [10.381831, 3.658798, 15.283678], [9.040074, 2.107748, 13.488097], [7.025942, 7.923341, 17.076527], [7.023906, 2.499117, 15.283671], [7.025176, 7.919497, 13.491708], [6.353349, 4.434464, 17.078518], [7.693882, 5.981452, 15.284138], [6.352117, 4.432394, 13.487698], [4.338583, 10.2506, 17.076805], [4.341942, 4.820477, 15.284646], [4.339764, 10.247039, 13.49669], [3.666563, 6.759557, 17.076851], [5.009852, 8.309356, 15.285507], [3.664327, 6.756972, 13.496028], [5.682814, 0.945116, 17.076209], [-3.719893, 11.80475, 15.284472], [5.68336, 0.94597, 13.48853], [-4.390429, 13.738861, 17.078368], [-3.049043, 15.287448, 15.283731], [-4.388331, 13.741697, 13.487625], [2.995496, 3.272289, 17.076342], [-6.401253, 14.126164, 15.282696], [2.992513, 3.271718, 13.490895], [-7.077154, 16.063937, 17.076083], [3.666598, 1.3323, 15.283103], [-7.077547, 16.064782, 13.487551], [1.654011, 12.575522, 17.076824], [1.651073, 7.151191, 15.286334], [1.657515, 12.575474, 13.496866], [0.981471, 9.086618, 17.079085], [2.322628, 10.634477, 15.286617], [0.981038, 9.087021, 13.497708], [-1.033396, 14.902887, 17.076499], [-1.02983, 9.474379, 15.286391], [-1.02955, 14.904692, 13.491771], [-1.705344, 11.411866, 17.076868], [-0.360833, 12.963987, 15.285763], [-1.70297, 11.415316, 13.496116], [0.310952, 5.597157, 17.076721], [0.308524, 0.173323, 15.282628], [0.306869, 5.598171, 13.495464], [-0.361513, 2.108301, 17.078343], [0.978097, 3.6563, 15.284316], [-0.364355, 2.108957, 13.487149], [-2.376373, 7.924528, 17.076733], [16.42829, 2.495813, 15.283601], [-2.378248, 7.927993, 13.495611], [15.753175, 4.433432, 17.076543], [-1.706472, 5.985368, 15.285246], [15.750431, 4.436038, 13.490765], [8.368812, 14.901552, 17.076036], [8.36665, 9.476667, 15.283845], [8.36905, 14.900501, 13.487945], [7.696417, 11.412703, 17.07838], [9.037123, 12.960435, 15.282838], [7.697616, 11.409518, 13.488046], [15.08219, 0.946237, 17.07622], [5.68601, 11.798912, 15.284751], [15.082243, 0.946359, 13.488511], [5.009605, 13.737877, 17.076531], [6.353049, 15.288958, 15.283328], [5.012416, 13.735693, 13.491922], [-5.060882, 10.249459, 17.07638], [13.737594, 4.826088, 15.283972], [-5.06038, 10.252719, 13.491062], [13.068134, 6.760506, 17.078507], [-4.393624, 8.309428, 15.284671], [13.066688, 6.76285, 13.487319], [11.053314, 12.576707, 17.07602], [11.056697, 7.147481, 15.283714], [11.054366, 12.577084, 13.487833], [10.381423, 9.085722, 17.07632], [11.724293, 10.636971, 15.283251], [10.38168, 9.085125, 13.48848]]}}, "notes_on_the_results": {"warnings": ["Whatever its alignment is said to be, the junction has next to no gap, by HSE06's or r²SCAN's edges or at the k-points of the strained stack. Electrons can then cross between the sheets, which the stack's coarse k-mesh counts badly, so the dipole, the barriers and the type of alignment are unreliable."]}, "run_times": ["r²SCAN+rVV10 relaxation of a free sheet in VASP, on 9×9 k-points (3 atoms): 265 s on 16 vCPUs (Intel Xeon).", "r²SCAN and HSE06 bands of a free sheet in VASP, on 18×18 k-points (3 atoms): 206 s on 16 vCPUs (Intel Xeon).", "r²SCAN bands of a free sheet with spin–orbit coupling in VASP, on 36×36 k-points (3 atoms): 525 s on 16 vCPUs (AMD EPYC).", "r²SCAN+rVV10 relaxation of a free sheet in VASP, on 5×5 k-points (12 atoms): 1,678 s on 16 vCPUs (AMD EPYC).", "r²SCAN and HSE06 bands of a free sheet in VASP, on 6×6 k-points (12 atoms): 240 s on 60 vCPUs (AMD EPYC).", "r²SCAN bands of a free sheet with spin–orbit coupling in VASP, on 6×6 k-points (12 atoms): 184 s on 60 vCPUs (Intel Xeon).", "r²SCAN+rVV10 search for the stack's spacing in VASP, on 2×2 k-points (165 atoms): 7,551 s on 60 vCPUs (Intel Xeon).", "r²SCAN+rVV10 relaxation of the stack in VASP, on 2×2 k-points (165 atoms): 7,406 s on 60 vCPUs (AMD EPYC).", "r²SCAN+rVV10 energy and dipole of the stack in VASP, on 2×2 k-points (165 atoms): 4,481 s on 60 vCPUs (Intel Xeon).", "r²SCAN+rVV10 energy and dipole of the stack's lower sheet in VASP, on 2×2 k-points (81 atoms): 2,257 s on 60 vCPUs (Intel Xeon).", "r²SCAN+rVV10 energy and dipole of the stack's upper sheet in VASP, on 2×2 k-points (84 atoms): 3,073 s on 60 vCPUs (AMD EPYC)."]}